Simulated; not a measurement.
{"formula": "KTcBr3", "space_group": "C2/m", "property": "electric field gradients and quadrupole couplings", "method": {"name": "r²SCAN+rVV10", "program": "dft", "known_error": "In our tests on 74 crystals, 83 quadrupole couplings of various elements lay typically 10% from the measured ones, and within 25% four times in five, though small ones can be far off."}, "notes": ["The gradients are for atoms at rest. Vzz is the tensor's principal value of largest size. A coupling is the size of eQVzz/h, for the isotope's tabulated quadrupole moment Q (Stone, IAEA, INDC(NDS)-0833, 2021). A site's number counts its element's sites in the structure's order."], "caution": "The crystal's structure or ground state is in some doubt; see the notes after the results.", "structure": {"cell": {"a": 16.738, "b": 7.594, "c": 5.087, "beta": 106.3}, "sites": [["K", "4i", 0.1715, 0, 0.1682], ["Tc", "4i", 0.4538, 0, 0.3102], ["Br", "4g", 0, 0.2808, 0], ["Br", "8j", 0.1526, 0.2721, 0.6515]], "relaxed_in": "r²SCAN+rVV10", "starting_structure": "a calculated one from the Alexandria database"}, "values": {"sites": {"K": {"Vzz_1e21_V_per_m2": 0.43, "asymmetry": 0.71, "isotope": "39K", "quadrupole_coupling_size_MHz": 0.626, "highest_NQR_line_MHz": 0.338}, "Tc": {"Vzz_1e21_V_per_m2": 35.9, "asymmetry": 0.02, "isotope": "99Tc", "quadrupole_coupling_size_MHz": 112, "highest_NQR_line_MHz": 18.7}, "Br1": {"Vzz_1e21_V_per_m2": -23.5, "asymmetry": 0.53, "Vzz_axis": "at 88° to its shortest bond (to Tc)", "isotope": "79Br", "quadrupole_coupling_size_MHz": 175, "highest_NQR_line_MHz": 91.6}, "Br2": {"Vzz_1e21_V_per_m2": 29.0, "asymmetry": 0.29, "Vzz_axis": "towards a neighbouring Tc", "isotope": "79Br", "quadrupole_coupling_size_MHz": 217, "highest_NQR_line_MHz": 110}}}, "ground_state": {"method": "r²SCAN+rVV10", "program": "dft", "energy_above_hull_meV_per_atom": 100, "magnetic_order": "none"}, "notes_on_the_results": {"notes": ["By Löwdin's projections, Br1's p orbital along the axis of Vzz holds 1.92 electrons, and the two across it 1.71 each on average; Br2's p orbital along the axis of Vzz holds 1.66 electrons, and the two across it 1.94 each on average. These counts move charge from anions to cations, so they compare only between sites with like neighbours, and to about 0.03 electron. In our tests such counts followed large changes of a gradient, but not always those of about 10%.", "The remaining notes are on the crystal's structure and ground state.", "At its size, the gap in r²SCAN+rVV10 is typically 20 to 40% too narrow, by our tests, and can be under half the real one."]}, "run_times": {"this_property": ["r²SCAN+rVV10 single point with electric field gradients (10 atoms, 135 k-points): 33 s on 16 vCPUs (Intel Xeon).", "r²SCAN+rVV10 single point (10 atoms, 135 k-points): 6 s on 16 vCPUs (AMD EPYC).", "Together these used 10 vCPU-minutes."]}}